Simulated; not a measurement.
{"material": "amorphous Ti₀.₉Y₀.₁O₁.₉₅ on SiGe₃", "family": "amorphous insulators on silicon, germanium and other cubic channels", "design": {"channel": "SiGe3", "host": "Ti", "guest": "Y", "share": 0.1, "nitrogen": 0}, "what": "one periodic stack of amorphous Ti₀.₉Y₀.₁O₁.₉₅ and SiGe₃(001), with two interfaces", "formula": "Ti37Y4Ge64O96Si24", "method": "A stack is periodic, with two abrupt interfaces on SiGe₃(001), and has no native oxide, interlayer, hydrogen or fixed charge. The insulator has just enough extra anions to take the electrons of the faces' cut bonds. The channel is an unstrained, ordered cell of eight atoms, and not a random alloy. The insulator was melted and quenched between the faces by the learned potential PET-MAD, with every mass set to 25 u, under restraints that keep the channel whole, its back bonds free of anions, the anions apart and the film unpolarised. Then r²SCAN relaxed it for up to about eight steps at one k-point, with the channel's inner planes held, and lined up the two sides by the potentials at their atoms. The insulator's edges are medians over 6 cells of the glass alone, which PET-MAD quenched and r²SCAN relaxed. They are from PBE0 with 1/ε∞ of exact exchange, in one snapshot of PET-MAD's zero-point and 300 K vibrations. The channel's edges are HSE06's at r²SCAN's lattice, with the valence edge raised as spin–orbit coupling raises r²SCAN's. The code is our DFT code, but for the channel's lattice and spin–orbit shift and the glass's ε∞, which are VASP's.", "check_against_measurements": {"summary": "This method failed its check, against internal photoemission from one group on 12 channels and photoemission from seven groups on silicon. Between channels, a change in the insulator's conduction edge over the channel's valence edge was 0.68 eV off (root mean square), where 0.5 was allowed and predicting no change gives 0.70. A change of insulator was 0.69 eV off for electrons, against 0.64, and 0.87 for holes, against 0.92. Without silica, both were about twice as far off as predicting no change. Against internal photoemission, the conduction edges of insulators other than silica lay 0.5 eV too low on silicon, on average, and 0.5 eV too high on germanium. Barriers for holes were 0.7 eV too high on average, and Al₂O₃'s and HfO₂'s on silicon 0.9 to 2.3 eV too high. Nine of the alloy channels weren't compared, SiGe among them. The channel's gap, which the barrier for electrons subtracts, is unchecked, as are the density, the permittivity and the bonds.", "properties": {}}, "caveats": ["The potential feels no long-range field, and it sets where the ions near the interface end up, and so the interface's dipole. Melting eight pairs again in r²SCAN moved their mean barriers by up to 0.7 eV, and the standard errors leave that out.", "A stack has a gap if r²SCAN gives it over 0.3 eV at its one k-point. The others are averaged in, and the mean is unsound if they are the majority.", "By our own rule, a cell is partly crystallised if its cations' strongest Bragg peak is over half a perfect crystal's. Glassy ones have 0.15 to 0.4 of it, and some lie between.", "The hybrid's gaps of these glasses can miss those of real films by about 2 eV either way. Silica's is 9.9 eV against a measured 8.9 (Afanas'ev and Stesmans, 2000)."], "this_stack": {"electron_barrier_ev": 0.952, "hole_barrier_ev": 2.89, "r2scan_gap_at_one_k_point_ev": 1.176}, "mean_of_all_stacks": {"electron_barrier_ev": 0.884, "hole_barrier_ev": 2.958, "percent_with_a_gap": 100.0}, "partly_crystallised": false, "strongest_bragg_peak_of_the_cations": 0.196, "mean_atom_of_the_channel_faces": {"bonds_to_insulator_anions": 2.0, "bonds_to_insulator_cations": 0.0, "bonds_along_the_face": 0.0, "share_with_under_four_bonds": 0.0}, "largest_force_left_ev_angstrom": 0.112, "quench_ps": 13.8, "structure_from_learned_potential": {"lattice_angstrom": [[11.229, 0.0, 0.0], [0.0, 11.229, 0.0], [0.0, 0.0, 31.992]], "sites_fractional": [["Ge", 0.9859, 0.9787, 0.4358], ["Ge", 0.2718, 0.273, 0.4361], ["Ge", 0.0149, 0.5105, 0.4331], ["Ge", 0.217, 0.7294, 0.4409], ["Ge", 0.5372, 0.0149, 0.4444], ["Ge", 0.735, 0.2422, 0.4306], ["Ge", 0.4839, 0.4789, 0.436], ["Ge", 0.7723, 0.7744, 0.4341], ["Ge", 0.3747, 0.112, 0.3991], ["Ge", 0.369, 0.6267, 0.397], ["Ge", 0.8777, 0.1217, 0.3927], ["Ge", 0.872, 0.6228, 0.3925], ["Si", 0.1329, 0.3776, 0.3915], ["Si", 0.1263, 0.8722, 0.3936], ["Si", 0.6249, 0.3821, 0.3902], ["Si", 0.63, 0.8813, 0.3933], ["Si", 0.2489, 0.9972, 0.3527], ["Si", 0.2521, 0.5035, 0.3505], ["Si", 0.7501, 0.0012, 0.35], ["Si", 0.7487, 0.5018, 0.3498], ["Ge", 0.0037, 0.2517, 0.3513], ["Ge", 0.0006, 0.7503, 0.3506], ["Ge", 0.497, 0.2458, 0.3523], ["Ge", 0.5, 0.7521, 0.3535], ["Ge", 0.1264, 0.1236, 0.3071], ["Ge", 0.3736, 0.3764, 0.3071], ["Ge", 0.1264, 0.6236, 0.3071], ["Ge", 0.3736, 0.8764, 0.3071], ["Ge", 0.6264, 0.1236, 0.3071], ["Ge", 0.8736, 0.3764, 0.3071], ["Ge", 0.6264, 0.6236, 0.3071], ["Ge", 0.8736, 0.8764, 0.3071], ["Ge", 0.0014, 0.9986, 0.2623], ["Ge", 0.2486, 0.2514, 0.2623], ["Ge", 0.0014, 0.4986, 0.2623], ["Ge", 0.2486, 0.7514, 0.2623], ["Ge", 0.5014, 0.9986, 0.2623], ["Ge", 0.7486, 0.2514, 0.2623], ["Ge", 0.5014, 0.4986, 0.2623], ["Ge", 0.7486, 0.7514, 0.2623], ["Ge", 0.3736, 0.1236, 0.2184], ["Ge", 0.3736, 0.6236, 0.2184], ["Ge", 0.8736, 0.1236, 0.2184], ["Ge", 0.8736, 0.6236, 0.2184], ["Si", 0.1264, 0.3764, 0.2184], ["Si", 0.1264, 0.8764, 0.2184], ["Si", 0.6264, 0.3764, 0.2184], ["Si", 0.6264, 0.8764, 0.2184], ["Si", 0.2486, 0.9986, 0.1755], ["Si", 0.2486, 0.4986, 0.1755], ["Si", 0.7486, 0.9986, 0.1755], ["Si", 0.7486, 0.4986, 0.1755], ["Ge", 0.0014, 0.2514, 0.1755], ["Ge", 0.0014, 0.7514, 0.1755], ["Ge", 0.5014, 0.2514, 0.1755], ["Ge", 0.5014, 0.7514, 0.1755], ["Ge", 0.1264, 0.1236, 0.1316], ["Ge", 0.3736, 0.3764, 0.1316], ["Ge", 0.1264, 0.6236, 0.1316], ["Ge", 0.3736, 0.8764, 0.1316], ["Ge", 0.6264, 0.1236, 0.1316], ["Ge", 0.8736, 0.3764, 0.1316], ["Ge", 0.6264, 0.6236, 0.1316], ["Ge", 0.8736, 0.8764, 0.1316], ["Ge", 0.0052, 0.9947, 0.0848], ["Ge", 0.2439, 0.2566, 0.089], ["Ge", 0.0041, 0.4975, 0.0842], ["Ge", 0.2492, 0.7508, 0.0831], ["Ge", 0.5022, 0.9967, 0.0867], ["Ge", 0.7531, 0.2473, 0.0852], ["Ge", 0.4992, 0.4998, 0.0872], ["Ge", 0.7535, 0.7476, 0.0871], ["Ge", 0.3706, 0.1308, 0.0495], ["Ge", 0.3666, 0.6107, 0.0397], ["Ge", 0.8667, 0.107, 0.0399], ["Ge", 0.8803, 0.6261, 0.0408], ["Si", 0.1321, 0.3739, 0.0401], ["Si", 0.1392, 0.8852, 0.037], ["Si", 0.6323, 0.383, 0.0454], ["Si", 0.6255, 0.8665, 0.0447], ["Si", 0.2633, 0.0295, 0.9975], ["Si", 0.2721, 0.466, 0.9924], ["Si", 0.7512, 0.9621, 0.9968], ["Si", 0.7383, 0.515, 0.0012], ["Ge", 0.0315, 0.2102, 0.003], ["Ge", 0.9844, 0.7779, 0.9961], ["Ge", 0.4834, 0.2722, 0.0084], ["Ge", 0.5261, 0.7133, 0.0024], ["O", 0.5852, 0.0307, 0.658], ["O", 0.8534, 0.4036, 0.7042], ["O", 0.3378, 0.3041, 0.5689], ["Ti", 0.1589, 0.6404, 0.7373], ["Ti", 0.2066, 0.9189, 0.7447], ["O", 0.7944, 0.1118, 0.8295], ["O", 0.4592, 0.6501, 0.7324], ["O", 0.789, 0.4292, 0.5539], ["O", 0.3751, 0.0044, 0.9672], ["O", 0.4625, 0.5695, 0.8069], ["O", 0.1999, 0.2305, 0.4822], ["Ti", 0.5872, 0.6696, 0.5114], ["O", 0.7062, 0.732, 0.4811], ["O", 0.7711, 0.2716, 0.4826], ["Ti", 0.4958, 0.9729, 0.7023], ["Ti", 0.2155, 0.0259, 0.8408], ["Ti", 0.2745, 0.1734, 0.6969], ["O", 0.6632, 0.1179, 0.579], ["Y", 0.9042, 0.7503, 0.7568], ["O", 0.7993, 0.6568, 0.7114], ["O", 0.6136, 0.928, 0.8225], ["O", 0.5462, 0.5381, 0.4816], ["O", 0.2406, 0.2519, 0.7516], ["O", 0.5282, 0.4502, 0.5948], ["Ti", 0.7758, 0.5192, 0.6786], ["O", 0.3855, 0.8868, 0.6645], ["Ti", 0.6246, 0.7436, 0.6199], ["O", 0.099, 0.3568, 0.7993], ["O", 0.6112, 0.9781, 0.7404], ["O", 0.8378, 0.8306, 0.8779], ["Y", 0.4552, 0.7742, 0.7943], ["O", 0.1353, 0.9962, 0.7884], ["O", 0.5736, 0.9976, 0.4974], ["O", 0.2943, 0.1685, 0.8294], ["Ti", 0.3557, 0.455, 0.5856], ["Ti", 0.9845, 0.8575, 0.9007], ["O", 0.8398, 0.6623, 0.8161], ["Ti", 0.4845, 0.7209, 0.8974], ["O", 0.6185, 0.7945, 0.6768], ["O", 0.6617, 0.2634, 0.7254], ["O", 0.068, 0.1276, 0.8546], ["Ti", 0.1007, 0.15, 0.5161], ["O", 0.6682, 0.9941, 0.9576], ["O", 0.8211, 0.8942, 0.7917], ["Ti", 0.7206, 0.2619, 0.8402], ["O", 0.9921, 0.0024, 0.9215], ["O", 0.8437, 0.3359, 0.813], ["Ti", 0.419, 0.5011, 0.7541], ["O", 0.9903, 0.4335, 0.8916], ["O", 0.3795, 0.3731, 0.9839], ["O", 0.5276, 0.253, 0.6449], ["O", 0.3497, 0.7322, 0.8631], ["O", 0.2593, 0.4995, 0.7535], ["O", 0.8575, 0.8717, 0.9845], ["O", 0.4288, 0.0437, 0.5689], ["Ti", 0.6562, 0.1538, 0.6349], ["O", 0.3695, 0.8991, 0.7442], ["O", 0.9833, 0.2482, 0.5334], ["O", 0.2712, 0.7829, 0.5898], ["Ti", 0.3367, 0.7549, 0.6419], ["Ti", 0.3168, 0.1495, 0.5865], ["O", 0.6415, 0.6113, 0.985], ["Ti", 0.1015, 0.1278, 0.9107], ["O", 0.193, 0.4868, 0.6065], ["Ti", 0.2138, 0.4859, 0.6605], ["O", 0.2999, 0.4131, 0.8564], ["O", 0.4795, 0.5547, 0.8959], ["O", 0.9482, 0.4515, 0.478], ["Ti", 0.7434, 0.7867, 0.8344], ["O", 0.3436, 0.5693, 0.5444], ["Ti", 0.7193, 0.026, 0.7843], ["O", 0.532, 0.1313, 0.8876], ["O", 0.4696, 0.7765, 0.5219], ["O", 0.1693, 0.2879, 0.9098], ["O", 0.1931, 0.3227, 0.6821], ["O", 0.4316, 0.1301, 0.7189], ["O", 0.3758, 0.4602, 0.6479], ["O", 0.8036, 0.1745, 0.661], ["Ti", 0.6874, 0.495, 0.5903], ["O", 0.9954, 0.254, 0.7328], ["O", 0.2139, 0.5067, 0.9481], ["O", 0.1135, 0.6166, 0.4539], ["Ti", 0.8242, 0.2388, 0.7113], ["Y", 0.9664, 0.173, 0.7981], ["Ti", 0.1142, 0.3604, 0.7349], ["Ti", 0.5326, 0.4036, 0.6597], ["O", 0.0945, 0.7979, 0.7277], ["O", 0.6078, 0.1516, 0.4331], ["O", 0.0329, 0.6064, 0.7706], ["O", 0.6411, 0.6388, 0.5629], ["O", 0.8819, 0.8725, 0.4538], ["O", 0.4746, 0.6854, 0.6229], ["Y", 0.9601, 0.5009, 0.8244], ["Ti", 0.6242, 0.6872, 0.7197], ["O", 0.8084, 0.4459, 0.9644], ["O", 0.9756, 0.2385, 0.9513], ["O", 0.4621, 0.3786, 0.7163], ["O", 0.2269, 0.0363, 0.8988], ["O", 0.6041, 0.3776, 0.847], ["O", 0.129, 0.5814, 0.8563], ["Ti", 0.8748, 0.353, 0.5143], ["O", 0.8289, 0.1088, 0.7498], ["O", 0.2421, 0.7297, 0.7857], ["O", 0.5934, 0.1659, 0.7985], ["O", 0.7487, 0.6196, 0.6277], ["Ti", 0.1712, 0.4383, 0.8971], ["Ti", 0.2687, 0.3088, 0.8075], ["Ti", 0.8839, 0.3532, 0.9253], ["O", 0.6452, 0.7423, 0.7711], ["O", 0.1073, 0.8452, 0.8589], ["Ti", 0.2013, 0.7181, 0.8418], ["O", 0.3827, 0.3712, 0.4552], ["O", 0.1537, 0.1166, 0.9791], ["O", 0.7044, 0.401, 0.6389], ["Ti", 0.4996, 0.0103, 0.8514], ["O", 0.538, 0.1915, 0.9665], ["O", 0.3591, 0.9477, 0.8279], ["Ti", 0.5757, 0.9987, 0.5552], ["Ti", 0.3218, 0.7287, 0.5392], ["O", 0.7805, 0.2784, 0.8942], ["O", 0.1906, 0.0405, 0.7073], ["O", 0.242, 0.7786, 0.4921], ["Ti", 0.4682, 0.4615, 0.8504], ["O", 0.0214, 0.7517, 0.943], ["O", 0.2441, 0.6526, 0.6781], ["O", 0.3021, 0.1459, 0.642], ["O", 0.4969, 0.9148, 0.8965], ["O", 0.6313, 0.8702, 0.586], ["Ti", 0.5211, 0.0504, 0.9382], ["O", 0.1816, 0.0982, 0.5612], ["O", 0.0889, 0.5074, 0.7029], ["O", 0.0409, 0.0334, 0.4831], ["Ti", 0.5239, 0.2397, 0.7518], ["O", 0.6068, 0.726, 0.8595], ["O", 0.4288, 0.3489, 0.7912], ["O", 0.4737, 0.752, 0.9531], ["O", 0.6215, 0.5253, 0.6967]]}, "structure_after_r2scan": {"lattice_angstrom": [[11.229, 0.0, 0.0], [0.0, 11.229, 0.0], [0.0, 0.0, 31.992]], "sites_fractional": [["Ge", 0.9846, 0.9786, 0.4362], ["Ge", 0.2713, 0.2756, 0.4362], ["Ge", 0.0166, 0.5111, 0.433], ["Ge", 0.2159, 0.7287, 0.4398], ["Ge", 0.5384, 0.0179, 0.4428], ["Ge", 0.7325, 0.2417, 0.4316], ["Ge", 0.483, 0.4793, 0.4361], ["Ge", 0.7727, 0.7759, 0.4346], ["Ge", 0.3731, 0.1135, 0.3997], ["Ge", 0.3697, 0.6267, 0.397], ["Ge", 0.8769, 0.1232, 0.3941], ["Ge", 0.8708, 0.6219, 0.3938], ["Si", 0.1332, 0.3785, 0.3916], ["Si", 0.125, 0.8734, 0.3941], ["Si", 0.6253, 0.3824, 0.3912], ["Si", 0.632, 0.8822, 0.3936], ["Si", 0.249, 0.9976, 0.3524], ["Si", 0.2522, 0.5038, 0.35], ["Si", 0.7512, 0.0025, 0.35], ["Si", 0.7484, 0.5015, 0.3498], ["Ge", 0.0037, 0.2518, 0.3512], ["Ge", 0.9998, 0.7497, 0.3507], ["Ge", 0.4975, 0.2462, 0.3525], ["Ge", 0.5013, 0.7527, 0.353], ["Ge", 0.1264, 0.1236, 0.3071], ["Ge", 0.3736, 0.3764, 0.3071], ["Ge", 0.1264, 0.6236, 0.3071], ["Ge", 0.3736, 0.8764, 0.3071], ["Ge", 0.6264, 0.1236, 0.3071], ["Ge", 0.8736, 0.3764, 0.3071], ["Ge", 0.6264, 0.6236, 0.3071], ["Ge", 0.8736, 0.8764, 0.3071], ["Ge", 0.0014, 0.9986, 0.2623], ["Ge", 0.2486, 0.2514, 0.2623], ["Ge", 0.0014, 0.4986, 0.2623], ["Ge", 0.2486, 0.7514, 0.2623], ["Ge", 0.5014, 0.9986, 0.2623], ["Ge", 0.7486, 0.2514, 0.2623], ["Ge", 0.5014, 0.4986, 0.2623], ["Ge", 0.7486, 0.7514, 0.2623], ["Ge", 0.3736, 0.1236, 0.2184], ["Ge", 0.3736, 0.6236, 0.2184], ["Ge", 0.8736, 0.1236, 0.2184], ["Ge", 0.8736, 0.6236, 0.2184], ["Si", 0.1264, 0.3764, 0.2184], ["Si", 0.1264, 0.8764, 0.2184], ["Si", 0.6264, 0.3764, 0.2184], ["Si", 0.6264, 0.8764, 0.2184], ["Si", 0.2486, 0.9986, 0.1755], ["Si", 0.2486, 0.4986, 0.1755], ["Si", 0.7486, 0.9986, 0.1755], ["Si", 0.7486, 0.4986, 0.1755], ["Ge", 0.0014, 0.2514, 0.1755], ["Ge", 0.0014, 0.7514, 0.1755], ["Ge", 0.5014, 0.2514, 0.1755], ["Ge", 0.5014, 0.7514, 0.1755], ["Ge", 0.1264, 0.1236, 0.1316], ["Ge", 0.3736, 0.3764, 0.1316], ["Ge", 0.1264, 0.6236, 0.1316], ["Ge", 0.3736, 0.8764, 0.1316], ["Ge", 0.6264, 0.1236, 0.1316], ["Ge", 0.8736, 0.3764, 0.1316], ["Ge", 0.6264, 0.6236, 0.1316], ["Ge", 0.8736, 0.8764, 0.1316], ["Ge", 0.0038, 0.9954, 0.0847], ["Ge", 0.2438, 0.2563, 0.0895], ["Ge", 0.0036, 0.4974, 0.0849], ["Ge", 0.2488, 0.7503, 0.0837], ["Ge", 0.5021, 0.9961, 0.0876], ["Ge", 0.7534, 0.2472, 0.0857], ["Ge", 0.4989, 0.4994, 0.0874], ["Ge", 0.7538, 0.7467, 0.0875], ["Ge", 0.3712, 0.1303, 0.0503], ["Ge", 0.3657, 0.6109, 0.0397], ["Ge", 0.8649, 0.108, 0.0391], ["Ge", 0.8802, 0.6247, 0.0409], ["Si", 0.1299, 0.373, 0.0403], ["Si", 0.1377, 0.8841, 0.0371], ["Si", 0.6322, 0.3817, 0.0457], ["Si", 0.6242, 0.8659, 0.0453], ["Si", 0.2603, 0.031, 0.9992], ["Si", 0.2707, 0.4635, 0.9938], ["Si", 0.7499, 0.9606, 0.9981], ["Si", 0.7371, 0.515, 0.002], ["Ge", 0.0293, 0.2114, 0.0032], ["Ge", 0.9825, 0.7777, 0.997], ["Ge", 0.4828, 0.2721, 0.0095], ["Ge", 0.5257, 0.7127, 0.0033], ["O", 0.5851, 0.0302, 0.6577], ["O", 0.8528, 0.4071, 0.7056], ["O", 0.342, 0.3087, 0.5686], ["Ti", 0.1604, 0.6406, 0.7375], ["Ti", 0.2077, 0.9229, 0.743], ["O", 0.7951, 0.1131, 0.8295], ["O", 0.4573, 0.6515, 0.7331], ["O", 0.7923, 0.4385, 0.5548], ["O", 0.3699, 0.0024, 0.9679], ["O", 0.4622, 0.5675, 0.8068], ["O", 0.1962, 0.236, 0.4825], ["Ti", 0.5846, 0.6738, 0.5116], ["O", 0.7031, 0.7366, 0.482], ["O", 0.7701, 0.2758, 0.4835], ["Ti", 0.4985, 0.9652, 0.7009], ["Ti", 0.2118, 0.0262, 0.8405], ["Ti", 0.2777, 0.1752, 0.6956], ["O", 0.6642, 0.1164, 0.5774], ["Y", 0.9086, 0.7547, 0.7571], ["O", 0.7972, 0.6644, 0.7123], ["O", 0.6134, 0.9313, 0.8237], ["O", 0.542, 0.5432, 0.4822], ["O", 0.2405, 0.2528, 0.7502], ["O", 0.531, 0.4561, 0.5966], ["Ti", 0.7753, 0.5239, 0.6803], ["O", 0.3762, 0.8908, 0.664], ["Ti", 0.6185, 0.7482, 0.6205], ["O", 0.0979, 0.3574, 0.7976], ["O", 0.6072, 0.9796, 0.7414], ["O", 0.8375, 0.8339, 0.8778], ["Y", 0.4502, 0.7728, 0.795], ["O", 0.1346, 0.9958, 0.7876], ["O", 0.5736, 0.9928, 0.4961], ["O", 0.2869, 0.1695, 0.8285], ["Ti", 0.3576, 0.4589, 0.5861], ["Ti", 0.9844, 0.8567, 0.9014], ["O", 0.8419, 0.665, 0.8161], ["Ti", 0.485, 0.7158, 0.8981], ["O", 0.6043, 0.802, 0.6792], ["O", 0.6608, 0.266, 0.7217], ["O", 0.0623, 0.1244, 0.8549], ["Ti", 0.0978, 0.1536, 0.5158], ["O", 0.6649, 0.9928, 0.9591], ["O", 0.819, 0.8958, 0.7913], ["Ti", 0.722, 0.2635, 0.8385], ["O", 0.9942, 0.9997, 0.9238], ["O", 0.8447, 0.3378, 0.8116], ["Ti", 0.4209, 0.5008, 0.7536], ["O", 0.9898, 0.4324, 0.8916], ["O", 0.3769, 0.3702, 0.985], ["O", 0.5335, 0.2545, 0.6431], ["O", 0.3496, 0.7291, 0.8635], ["O", 0.2614, 0.5002, 0.7526], ["O", 0.8548, 0.8696, 0.9853], ["O", 0.4283, 0.0453, 0.5677], ["Ti", 0.6577, 0.1505, 0.6332], ["O", 0.3689, 0.8983, 0.7444], ["O", 0.9803, 0.2503, 0.5344], ["O", 0.2641, 0.788, 0.5887], ["Ti", 0.3291, 0.7594, 0.6405], ["Ti", 0.3169, 0.1532, 0.5848], ["O", 0.6413, 0.6119, 0.9858], ["Ti", 0.0995, 0.1268, 0.9107], ["O", 0.1954, 0.4901, 0.6066], ["Ti", 0.2166, 0.4875, 0.6606], ["O", 0.2983, 0.4121, 0.8557], ["O", 0.4793, 0.5502, 0.8958], ["O", 0.9508, 0.451, 0.4783], ["Ti", 0.7435, 0.7885, 0.8345], ["O", 0.3462, 0.5742, 0.5452], ["Ti", 0.7166, 0.0285, 0.7843], ["O", 0.5225, 0.1268, 0.889], ["O", 0.4682, 0.7821, 0.5233], ["O", 0.1683, 0.287, 0.9097], ["O", 0.1941, 0.3244, 0.6813], ["O", 0.4321, 0.1291, 0.7178], ["O", 0.3779, 0.4614, 0.6483], ["O", 0.8037, 0.1757, 0.6594], ["Ti", 0.6895, 0.5034, 0.5906], ["O", 0.9949, 0.2507, 0.7313], ["O", 0.2135, 0.5039, 0.9489], ["O", 0.112, 0.6186, 0.4547], ["Ti", 0.8232, 0.2403, 0.7099], ["Y", 0.9654, 0.1729, 0.7971], ["Ti", 0.112, 0.359, 0.7334], ["Ti", 0.5375, 0.4039, 0.6592], ["O", 0.0979, 0.7983, 0.7279], ["O", 0.5992, 0.1613, 0.4377], ["O", 0.0338, 0.6078, 0.7709], ["O", 0.6387, 0.6451, 0.564], ["O", 0.883, 0.8715, 0.4553], ["O", 0.4683, 0.6902, 0.6231], ["Y", 0.9601, 0.5022, 0.8244], ["Ti", 0.6222, 0.6905, 0.7211], ["O", 0.8071, 0.4475, 0.9644], ["O", 0.9734, 0.2394, 0.9511], ["O", 0.4617, 0.3768, 0.7155], ["O", 0.2259, 0.0378, 0.8987], ["O", 0.6029, 0.3762, 0.8467], ["O", 0.1281, 0.5806, 0.8572], ["Ti", 0.8746, 0.3566, 0.5145], ["O", 0.8255, 0.1119, 0.7491], ["O", 0.2431, 0.7251, 0.7868], ["O", 0.6011, 0.1743, 0.796], ["O", 0.7424, 0.6285, 0.6301], ["Ti", 0.1711, 0.4373, 0.8976], ["Ti", 0.2672, 0.31, 0.806], ["Ti", 0.882, 0.3541, 0.9252], ["O", 0.6407, 0.7429, 0.7725], ["O", 0.107, 0.8451, 0.8596], ["Ti", 0.2005, 0.7169, 0.8426], ["O", 0.3824, 0.3722, 0.4562], ["O", 0.1528, 0.1189, 0.98], ["O", 0.7078, 0.4099, 0.6399], ["Ti", 0.4955, 0.0019, 0.8546], ["O", 0.5354, 0.1907, 0.9672], ["O", 0.3549, 0.9458, 0.8289], ["Ti", 0.574, 0.9988, 0.5533], ["Ti", 0.3196, 0.7327, 0.5387], ["O", 0.7807, 0.2796, 0.8933], ["O", 0.1907, 0.0438, 0.706], ["O", 0.2434, 0.7794, 0.4911], ["Ti", 0.4666, 0.4585, 0.85], ["O", 0.0177, 0.7501, 0.9434], ["O", 0.2441, 0.6542, 0.6778], ["O", 0.3043, 0.1501, 0.6404], ["O", 0.4952, 0.9076, 0.8988], ["O", 0.6277, 0.8743, 0.5871], ["Ti", 0.5167, 0.0495, 0.9405], ["O", 0.1807, 0.1034, 0.5611], ["O", 0.0896, 0.5082, 0.7031], ["O", 0.0401, 0.0355, 0.4835], ["Ti", 0.5239, 0.2397, 0.7496], ["O", 0.6071, 0.7259, 0.8598], ["O", 0.4278, 0.3475, 0.7902], ["O", 0.4685, 0.743, 0.9536], ["O", 0.6221, 0.5262, 0.6995]]}, "definitions": "The barrier for holes is the channel's valence edge less the insulator's, and that for electrons is the insulator's conduction edge less the channel's. By our own rule, the glass's valence edge passes over one filled level for every 20 anions, which in oxides usually puts it 0.2 to 0.7 eV under the highest, and with nitrogen can put it further. Its conduction edge passes over up to as many empty levels that are spread over fewer than ten atoms.", "run_times": ["r²SCAN and HSE06 on the channel's crystal in our DFT code (8 atoms): 227 s on 16 vCPUs (AMD EPYC).", "melt, quench and vibrations of the glass with PET-MAD, 6 runs (106 atoms): 1,101 to 1,842 s each on 4 vCPUs (AMD EPYC, Intel Xeon).", "r²SCAN relaxation of the glass in our DFT code, 6 runs (106 atoms): 194 to 820 s each on 16 vCPUs (Intel Xeon).", "levels of the glass in our DFT code, once with HSE06 and twice with dielectric-dependent PBE0, 6 runs (106 atoms): 251 to 844 s each on 16 vCPUs (AMD EPYC, Intel Xeon).", "melt and quench of the insulator on the channel with PET-MAD, 10 runs (225 atoms): 812 to 1,504 s each on 16 vCPUs (AMD EPYC, Intel Xeon).", "r²SCAN relaxation of the stack in our DFT code, 10 runs (225 atoms): 201 to 910 s each on 16 vCPUs (AMD EPYC, Intel Xeon)."]}